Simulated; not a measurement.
{"material": "amorphous W₇₉Ta₂₁", "family": "amorphous metals", "design": {"base": "W", "second": "Ta", "second_percent": 21, "third": null, "third_percent": 0, "fourth": null, "fourth_percent": 0}, "nominal_atomic_percent": {"Ta": 21.0, "W": 79.0}, "method": "One cell of this glass, which learned potentials quenched from the melt and DFT then relaxed. One cell's values scatter about the glass's. So fast a quench leaves more disorder than a real glass has, and the composition may really crystallise or unmix. VASP then calculated the cells in r²SCAN at one k-point, without spin. A cell counts as relaxed if no force is over 0.15 eV/Å. A learned potential proposes how the ions follow a strain, and directions in which it slides are pinned. That can leave one cell's modulus a fifth too high. The moduli are Voigt's averages, an upper bound. Neighbours are counted within the mean of their solid-angle shells, and their means are over the atoms. The mean bond length is over all those pairs. The check against measurements used each kind of bond's median instead, and not this mean. The formation energy is from the elements' crystals and molecules, whose runs had their own cutoff and k-meshes, with no correction.", "check_against_measurements": {"summary": "Against measurements on amorphous metals, this method's mean error, and its root-mean-square error in a change, were: density 3% high and 9% (31 cases); Young's modulus 9% low and 17% (58 cases, and 2 with no value). Over amorphous materials of all sorts, they were 1% high and 2% for 50 bond lengths, and 1% high and 13% for 53 coordination numbers. No formation energy or thermal conductivity was compared. Magnetisations were compared almost only for alloys rich in Fe, Co and Ni. The spins start parallel, so a dilute alloy can keep a moment here and really be no ferromagnet, as Co₄₅Y₅₅ did, with 0.12 T.", "properties": {"density": {"bar": "missed, with an error in a change of 9%, against a bar of 5.5% and 80% for predicting no change", "least_change_taken_as_resolved": "10%"}, "Young's modulus": {"bar": "missed, with an error in a change of 17% (20% among films), against a bar of 11% and 81% for predicting no change", "least_change_taken_as_resolved": "22%"}}}, "atoms_in_the_cell": {"Ta": 20, "W": 77}, "density_g_per_cm3": 17.962, "youngs_modulus_gpa": null, "mean_coordination": 12.742, "mean_bond_length_angstrom": 2.937, "formation_energy_ev_per_atom": 0.36, "bulk_modulus_gpa": null, "shear_modulus_gpa": null, "failures": [], "structure_from_the_learned_potential": {"cubic_cell_side_angstrom": 11.786, "positions_angstrom": {"Ta": [[11.573, 3.017, 6.589], [8.045, 0.031, 8.195], [0.376, 9.929, 2.041], [8.091, 2.791, 9.813], [11.074, 0.577, 2.948], [6.808, 5.718, 1.24], [10.116, 4.547, 8.643], [3.882, 2.298, 10.455], [4.917, 9.955, 2.544], [4.434, 6.965, 2.6], [10.126, 7.784, 1.884], [10.095, 6.7, 10.71], [2.473, 3.988, 5.552], [7.217, 7.35, 6.992], [5.52, 9.697, 11.606], [4.98, 11.419, 7.724], [10.442, 1.671, 9.038], [3.11, 8.25, 9.866], [0.078, 4.854, 4.061], [0.803, 5.877, 9.904]], "W": [[8.504, 11.19, 10.695], [8.826, 8.944, 9.059], [9.486, 5.194, 5.793], [6.194, 0.744, 10.369], [2.751, 6.253, 7.644], [1.176, 10.324, 10.911], [6.194, 9.2, 9.097], [7.631, 6.298, 9.756], [0.436, 0.216, 7.135], [6.016, 2.11, 7.936], [4.281, 3.952, 7.755], [6.22, 2.628, 0.746], [7.262, 10.409, 3.787], [11.092, 0.482, 11.784], [10.95, 10.888, 9.06], [7.274, 8.235, 2.304], [9.787, 10.104, 3.997], [2.431, 4.888, 2.64], [9.907, 0.38, 5.922], [2.651, 9.13, 4.083], [5.126, 4.125, 3.329], [3.616, 11.284, 10.32], [3.475, 2.388, 2.217], [4.357, 4.535, 0.716], [7.689, 3.539, 2.657], [2.686, 11.152, 5.985], [1.864, 0.618, 0.701], [2.494, 6.695, 4.936], [11.468, 7.706, 4.635], [5.657, 1.179, 3.293], [6.916, 11.441, 1.247], [6.905, 5.87, 4.295], [1.853, 3.655, 11.719], [5.677, 8.253, 4.72], [9.321, 5.645, 3.115], [7.282, 9.908, 6.425], [11.054, 3.447, 11.076], [8.704, 7.859, 4.763], [11.733, 5.386, 1.054], [4.88, 5.874, 5.899], [6.768, 3.291, 5.29], [8.743, 1.602, 0.444], [5.2, 7.086, 11.35], [8.314, 1.027, 3.135], [2.676, 11.726, 3.23], [4.225, 8.731, 6.906], [1.253, 1.156, 9.853], [4.939, 10.839, 5.033], [2.916, 9.382, 0.947], [1.187, 8.664, 6.677], [9.751, 2.78, 4.554], [1.201, 1.599, 4.827], [0.056, 8.423, 9.091], [9.313, 10.593, 1.503], [4.239, 1.713, 5.428], [7.952, 8.399, 11.552], [0.384, 10.581, 4.829], [1.442, 3.643, 8.674], [10.107, 9.587, 6.748], [0.402, 5.724, 6.775], [5.921, 4.223, 10.239], [10.085, 7.064, 7.578], [1.315, 7.297, 2.559], [3.415, 5.173, 10.029], [7.158, 4.739, 7.559], [8.838, 4.552, 0.072], [5.203, 6.561, 8.62], [10.226, 3.189, 1.994], [2.797, 1.637, 7.65], [0.626, 7.871, 0.019], [2.144, 10.424, 8.427], [2.636, 6.458, 0.385], [8.729, 2.646, 7.018], [7.081, 0.725, 5.73], [10.492, 9.459, 11.307], [4.442, 0.312, 0.88], [0.897, 2.675, 2.339]]}}, "structure_relaxed_by_dft": {"cubic_cell_side_angstrom": 11.8, "positions_angstrom": {"Ta": [[11.637, 2.966, 6.6], [8.067, 0.016, 8.241], [0.404, 9.91, 2.01], [8.11, 2.844, 9.837], [11.096, 0.595, 2.933], [6.792, 5.777, 1.361], [10.153, 4.56, 8.576], [3.876, 2.292, 10.347], [4.992, 9.924, 2.503], [4.429, 6.993, 2.629], [10.035, 7.781, 1.743], [10.068, 6.652, 10.673], [2.49, 3.987, 5.55], [7.252, 7.308, 7.001], [5.574, 9.85, 11.502], [4.965, 11.478, 7.771], [10.447, 1.678, 9.068], [3.171, 8.298, 9.948], [0.082, 4.796, 4.074], [0.808, 5.891, 9.915]], "W": [[8.507, 11.219, 10.731], [8.812, 8.968, 9.04], [9.561, 5.184, 5.807], [6.238, 0.82, 10.432], [2.767, 6.314, 7.682], [1.16, 10.346, 10.914], [6.197, 9.209, 9.003], [7.609, 6.339, 9.739], [0.416, 0.093, 7.079], [6.026, 2.124, 7.965], [4.255, 3.955, 7.791], [6.224, 2.64, 0.747], [7.335, 10.427, 3.879], [11.094, 0.457, 11.776], [10.947, 10.897, 9.066], [7.315, 8.28, 2.332], [9.883, 10.076, 3.896], [2.373, 4.873, 2.637], [9.841, 0.352, 5.855], [2.687, 9.071, 4.055], [5.056, 4.195, 3.463], [3.573, 11.323, 10.319], [3.488, 2.369, 2.308], [4.362, 4.558, 0.774], [7.669, 3.506, 2.682], [2.669, 11.141, 5.971], [1.878, 0.615, 0.671], [2.548, 6.652, 4.903], [11.453, 7.663, 4.645], [5.699, 1.245, 3.303], [6.916, 11.499, 1.286], [6.967, 5.903, 4.342], [1.848, 3.623, 11.721], [5.653, 8.238, 4.768], [9.355, 5.634, 3.109], [7.155, 9.897, 6.502], [11.062, 3.526, 11.071], [8.701, 7.888, 4.806], [11.716, 5.381, 1.077], [4.879, 5.839, 5.983], [6.775, 3.247, 5.306], [8.759, 1.648, 0.464], [5.2, 7.164, 11.453], [8.35, 1.008, 3.182], [2.681, 11.69, 3.207], [4.21, 8.736, 6.96], [1.232, 1.147, 9.789], [4.932, 10.848, 4.999], [2.948, 9.329, 0.937], [1.195, 8.64, 6.63], [9.746, 2.839, 4.563], [1.255, 1.577, 4.764], [0.052, 8.46, 9.08], [9.313, 10.627, 1.435], [4.206, 1.668, 5.413], [7.933, 8.397, 11.546], [0.399, 10.558, 4.787], [1.448, 3.689, 8.661], [10.079, 9.584, 6.721], [0.436, 5.734, 6.76], [5.94, 4.258, 10.25], [10.11, 7.106, 7.563], [1.259, 7.283, 2.58], [3.439, 5.155, 10.084], [7.14, 4.705, 7.538], [8.831, 4.617, 0.157], [5.203, 6.576, 8.673], [10.263, 3.169, 2.008], [2.705, 1.654, 7.565], [0.623, 7.858, 11.792], [2.111, 10.39, 8.428], [2.626, 6.42, 0.424], [8.738, 2.622, 7.011], [7.032, 0.692, 5.796], [10.479, 9.442, 11.26], [4.428, 0.359, 0.886], [0.932, 2.641, 2.265]]}}, "notes_on_the_results": {"why_null": "Values of youngs_modulus_gpa, bulk_modulus_gpa and shear_modulus_gpa that aren't known to be sound are left out."}, "run_times": ["melt and quench on the learned potential PET-MAD-S 1.6, 6 runs (97 to 104 atoms): 6,702 to 12,772 s each on 4 vCPUs (AMD EPYC).", "r²SCAN relaxation in VASP, 5 runs (97 to 103 atoms): 887 to 2,288 s each on 16 vCPUs (AMD EPYC, Intel Xeon).", "r²SCAN elastic constants in VASP, 5 runs (97 to 103 atoms): 1,664 to 2,144 s each on 16 vCPUs (AMD EPYC, Intel Xeon)."]}